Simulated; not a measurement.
{"formula": "Ba2Zn3", "space_group": "R-3m", "property": "plasma frequency and Fermi velocity", "method": {"name": "r²SCAN", "program": "The DFT code and BoltzTraP2 26.3.1", "known_error": "In our tests on 28 metals, its plasma frequencies missed the measured ones by 13% in the median and were mostly too high, most of all in the magnets Fe and FeSn, at 1.7 and 2.6 times the measured."}, "notes": ["BoltzTraP2 interpolated the bands from 198 irreducible k-points. The sums over the Fermi surface are at 300 K, without spin–orbit coupling. The plasma frequency is Drude's, unscreened. All electrons are taken to have one mean free path λ, which isn't calculated. Correlations that make electrons heavier are left out.", "These are the figures of the magnetic order that is given, and can change much with that order.", "The remaining notes are on the crystal's structure and ground state.", "r²SCAN can give a metal moments that are too large, or that the real one lacks, and can choose the wrong order."], "caution": "The crystal's structure or ground state is in some doubt; see the notes after the results.", "structure": {"cell": {"a": 4.678, "c": 26.504}, "sites": [["Ba", "6c", 0, 0, 0.4177], ["Zn", "3a", 0, 0, 0], ["Zn", "6c", 0, 0, 0.166]], "relaxed_in": "r²SCAN", "starting_structure": "a calculated one from the Alexandria database"}, "values": {"plasma_frequency_eV": 2.84, "rms_fermi_velocity_1e5_m_per_s": 3.46, "resistivity_times_mean_free_path_1e-16_ohm_m2": 25.1, "lowest_plasma_frequency_eV": 2.55, "highest_plasma_frequency_eV": 2.97, "resistivity_times_mean_free_path_along_best_axis_1e-16_ohm_m2": 22.5, "resistivity_times_mean_free_path_along_worst_axis_1e-16_ohm_m2": 33.0}, "ground_state": {"method": "r²SCAN", "program": "dft", "energy_above_hull_meV_per_atom": 99, "magnetic_order": "antiferromagnetic"}, "notes_on_the_results": {"notes": ["The plasma frequency is 2.97 eV in the ab plane and 2.55 along c, with a root mean square of 2.84. On their own k-mesh, these sums have 0.86 states per eV and atom at the Fermi level.", "The resistivity times λ is 22.5 × 10⁻¹⁶ Ω m² in the ab plane and 33.0 along c, with a harmonic mean of 25.1.", "The remaining notes are on the crystal's structure and ground state.", "The crystal lies 99 meV per atom above another structure of this formula, one from Alexandria in space group Immm."]}, "run_times": {"this_property": ["r²SCAN single point with band energies, 5 runs (10 atoms, 289 k-points, spin-polarised): from 19 s (bands at 30 k-points) to 45 s (bands at 198 k-points) on 16 vCPUs, summing to 2.6 min.", "BoltzTraP2, band interpolation and Boltzmann transport, 3 runs (10 atoms, 18 bands): from 6 s (72 irreducible k-points) to 9 s (30 irreducible k-points) on 4 vCPUs (AMD EPYC), summing to 22 s.", "Together these used 43 vCPU-minutes."]}}